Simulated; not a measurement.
{"formula": "Nb10Ge7", "space_group": "P-31m", "property": "phonon-limited electrical resistivity", "method": {"name": "Harmonic phonons and their coupling to the electrons by linear response in r²SCAN, without spin–orbit coupling, and then the Boltzmann equation, whose result our own script scales to the converged plasma energy", "program": "dft", "known_error": "In our tests it gave 0.35 to 1.6 times the measured resistivities of 37 compounds, and typically 0.85 times."}, "notes": ["The mesh of phonons stands for a supercell 16 Å wide. The electrons' smearing of 0.4 eV, with which the phonons were calculated, can hide a weak charge-density wave. For the sums over the Fermi surface, the phonons and their coupling were interpolated onto a much denser mesh.", "The resistivity that is given without an axis is the inverse of the conductivity's mean over directions, the mean free path is a mean too, and the plasma energy a root mean square.", "In our tests on 20 superconductors, λ in r²SCAN was typically 1.5 times the value inferred from experiment."], "caution": "Some of these results are doubtful; see the notes after them.", "structure": {"cell": {"a": 7.807, "c": 5.39}, "sites": [["Nb", "2c", "1/3", "2/3", 0], ["Nb", "2d", "1/3", "2/3", 0.5], ["Nb", "6k", 0.2628, 0, 0.2716], ["Ge", "1a", 0, 0, 0], ["Ge", "6k", 0.391, 0, 0.7536]], "relaxed_in": "r²SCAN", "starting_structure": "a calculated one from the Materials Project"}, "values": {"resistivity_300K_microohm_cm": 86, "resistivity_by_axis_300K_microohm_cm": {"a": 83, "c": 92}, "resistivity_rise_300K_percent_per_K": 0.36, "resistivity_77K_microohm_cm": 13, "resistivity_of_8nm_wire_along_best_of_three_axes_300K_microohm_cm": 100, "current_weighted_mean_free_path_300K_nm": 2.9, "drude_lifetime_300K_fs": 7.6, "electronic_thermal_conductivity_by_wiedemann_franz_300K_W_per_m_K": 8.6, "plasma_energy_eV": 2.7, "plasma_energy_by_axis_eV": {"a": 2.8, "c": 2.6}, "root_mean_square_fermi_speed_1e6_m_per_s": 0.3, "states_of_both_spins_at_fermi_level_per_eV_per_atom": 0.55, "electron_phonon_coupling_lambda": 0.53, "transport_electron_phonon_coupling": 0.53, "phonon_energy_below_which_half_of_the_transport_coupling_lies_meV": 17, "phonon_energy_below_which_half_of_the_resistivity_at_77K_lies_meV": 14}, "ground_state": {"method": "r²SCAN", "program": "dft", "energy_above_hull_meV_per_atom": 8, "magnetic_order": "none"}, "notes_on_the_results": {"notes": ["In μΩ cm, the resistivity is 1207 times the transport coupling, λ_tr, over the square of the plasma energy in eV, times 0.95 for how fully 300 K excites the phonons, and times 1.06 for the rest: the current favours the states that scatter least, and the bands change within kT of the Fermi level. The rise with temperature and the value at 77 K are by Ziman's formula, which at 77 K lay 10 to 80% above the full Boltzmann equation in our tests.", "The mean free path is so short that a real crystal's resistivity would begin to saturate, below the value given. The wire is a square one along a, the best of three directions at right angles, whose walls scatter every electron diffusely. Wires in other directions may differ: in our two tests on cubic metals, they gave up to 7% more in NiAl, and about twice as much in ReO₃.", "The mean free path isn't scaled to the converged plasma energy, and its convergence with the mesh for the Fermi surface wasn't checked. With an eighth of the points on the mesh for the Fermi surface, the resistivity comes out within 1%, and the wire's differs by 1%. The full mesh's density of states is within 3% of the converged one. The phonons' own mesh wasn't refined. At q = (0, 0, 0.5) and q = (0.5, 0, 0.5) in the reciprocal axes of the cell that is given, where a distortion would double the primitive cell, the phonons are merely interpolated, so an instability there could be missed."]}, "run_times": {"this_property": ["r²SCAN single point (17 atoms, 45 k-points): 16 s on 4 vCPUs (Intel Xeon).", "r²SCAN single point (17 atoms, 324 k-points): 9 s on 16 vCPUs (Intel Xeon).", "r²SCAN relaxation (17 atoms, 175 k-points, 2 steps): 8 s on 16 vCPUs (Intel Xeon).", "r²SCAN DFPT electron–phonon coupling with its ground state, Boltzmann resistivity and Eliashberg equations (17 atoms, 96 k-points, 12-point q-mesh, 2,592-point fine k- and q-mesh): 33 min on 60 vCPUs (Intel Xeon).", "Together these used 33 vCPU-hours."]}}